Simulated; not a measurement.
{"property": "core-level binding energies and their shifts (XPS)", "surface": "bare NiAl(110)", "species": "Co(CO)3(NO) (tricarbonyl(nitrosyl)cobalt), adsorbed whole. 1 of its C is bonded to 1 Ni of the surface; its N is bonded to 1 Al and 1 Ni of the surface; 1 of its O is bonded to 1 Al of the surface; its Co is bonded to 1 Al of the surface.", "structure_from": "r²SCAN+rVV10 in our DFT code relaxed it, after a search with a learned potential. It's the lowest structure found in which the adsorbate stays whole, and its reactions, which may lead lower, weren't searched for. In that functional it lies at -2.42 eV from the clean slab and the free adsorbate.", "series": ["Core levels after adsorption of compounds of Co on bare NiAl(110), changing the ligands", "Core levels after adsorption of Co(CO)3(NO) on bare silicides and aluminides, changing the compound"], "slab": "The slab was cut from the bulk crystal, with 4 atomic layers. The lowest 2 are held at the bulk's places. Here its cell has 32 Ni, 32 Al, Co, 3 C, 4 O and N in all, on 0.92 nm², which makes 1.08 of the added species per nm².", "definition": "A binding energy is the energy that takes one electron out of that atom's core shell, with the other electrons relaxed and the nuclei held, as in the main line of an X-ray photoelectron spectrum (XPS). It counts from the Fermi level. For a shift from a gas, the clean face's work function is added. A shift is this line less the other, so that a positive one is a higher binding energy. Its initial-state part is the change in the depth of the shell's Kohn–Sham level without a hole, and its final-state part is the rest, which is negative where the hole is better screened. Satellites, multiplets and vibrations are left out.", "method": "Plane-wave PAW DFT in VASP 6.6.1, in r²SCAN, RPBE and PBEsol, all on that one structure, with a cutoff of 450 eV, real-space projectors, Gaussian smearing of 0.15 eV, a Γ-centred 3×3 mesh, and the Coulomb kernel cut off across the vacuum. The PAW files are Ni, Al_GW, Co, C, O and N_GW. Each energy is the difference of two self-consistent total energies, with and without the hole (ΔSCF). The hole is spherical and has no spin, and the rest of the core is frozen. The runs have no spin. The electron goes to the Fermi level. Our own classical correction, for a charge and its mirror image with the calculated dipole, takes out the repulsion of the hole's periodic images. Charges are Bader's, from critic2, and count the hole's own. They're only a rough guide to a shift, since a hole makes its atom's basin swell, and the border between two atoms of one element moves easily. So a species' gain of Bader electrons overstates what the hole draws from the slab, most of all where its atom is bonded to the surface. A bond here is a distance within about 0.4 Å of the sum of two covalent radii.", "scale": "The calculation gives only differences, so each functional is made to match one measured line of each element, which no shift depends on: Co 2p3/2 at 778.06 eV from the Fermi level in CoTe₂ (as given by Shelke et al., 2025); O 1s at 539.9 eV in H2O gas (as given by Ozaki et al., 2016); N 1s at 405.52 eV in NH3 gas (as given by Jana and Herbert, 2023); C 1s at 290.84 eV in CH4 gas (as given by Wang and Chong, 2025); Ni 2p3/2 at 852.8 eV from the Fermi level in NiAl (as given by Hsu et al., 1988); Al 2p3/2 at 72.7 eV from the Fermi level in aluminium (as given by Preobrajenski et al., 2021).", "known_errors": "Our lab check was on faces of metals, clean and with atoms or small molecules. r²SCAN missed 19 measured shifts of the substrate's own top atoms by 0.07 eV on average, or 20% of their mean size (RPBE by 0.06 eV and PBEsol by 0.06 eV), and by 0.1 at most, and had the right sign in 15 of the 15 of 0.2 eV or more. It missed 34 binding energies by 0.20 eV on average, or 0.05% (RPBE by 0.26 eV and PBEsol by 0.27 eV), and by 0.7 at most. In a change of those from one species or surface to another it missed by 0.29 eV, or 23% of the changes' mean size. That met our own marks. It had no case like this one, with such a species on this sort of substrate, so these values' errors may be larger. A transition metal's own line in a compound is less sure: r²SCAN missed 6 measured shifts of Ti, Cr, Fe and Co between gases by 0.45 eV on average, or 18% (HSE06 by 0.30 eV). The scale of Co and Al is set in a metallic crystal, and carries over to other materials less well. On such scales r²SCAN's binding energies of gases were off from measurements by -0.1 to +0.1 eV for Sn, -1.2 to -0.3 eV for Ti, -1.1 to -0.3 eV for Cr, +0.3 to +0.4 eV for Fe and +0.2 to +0.9 eV for Co (at most 0.3%), and no other element was tested. A distance between such a line and another element's has that error too, and shifts between like compounds should be surer. On the molecules by which we chose the PAW files, r²SCAN's shifts differed on average from those of all-electron PySCF, whose whole core relaxes, by 0.04 eV for Co (5%; 2 molecules; 0.17 eV in the final-state part alone), 0.03 eV for O (2%; 8 molecules; 0.05 eV in the final-state part alone), 0.04 eV for N (1%; 8 molecules; 0.02 eV in the final-state part alone), 0.05 eV for C (1%; 10 molecules; 0.03 eV in the final-state part alone), 0.08 eV for Ni (8%; 3 molecules; 0.23 eV in the final-state part alone) and 0.15 eV for Al (6%; 6 molecules; 0.09 eV in the final-state part alone). In tests on Al, Cu or Ru, a line moved by 0.02 eV on average and 0.07 at most with the holes twice as far apart, at the same coverage (6 holes, in PBEsol); by 0.01 eV on average and 0.02 at most with a finer k-mesh (6 holes, in PBEsol); by 0.04 eV on average and 0.14 at most with a cutoff of 600 eV and exact projectors (6 holes, in r²SCAN). At the top of a tall species the holes' distance moved one by 0.11 eV. No thicker slab of a metal was tested. No shift of a surface species from a free molecule was checked against measurements, and such a one also has the error of the face's vacuum level. The lines are for this coverage, and include the field of the species in the other cells. In three PBEsol tests outside metals, a quarter of the coverage moved a line by 0.14 to 0.37 eV, or 14 to 27% of the species' change to the vacuum level. A line also depends on its structure: bonds 0.02 Å shorter moved one molecule's Hf 4f by 0.22 eV.", "not_calculated": "The lines of 1 further sort of atom in or beside the species.", "substrate": {"about": "Its own lines are of a hole in a supercell of 128 atoms of the bulk crystal, at the slab's calculated lattice. The scales' crystals have lattices of their own, so even a pure metal's line can differ a little from the one that sets its scale.", "binding_energy_eV": {"Ni 2p3/2": {"r²SCAN": 852.87, "RPBE": 852.87, "PBEsol": 852.87}, "Al 2p3/2": {"r²SCAN": 72.42, "RPBE": 72.48, "PBEsol": 72.46}}, "clean_face's_work_function_eV": {"r²SCAN": 4.83, "RPBE": 4.62, "PBEsol": 4.81}, "work_function_with_the_species_in_r²SCAN_eV": 5.3}, "lines": [{"line": "Co 2p3/2", "atom": "Co1", "which_is": "Co in Co(CO)3(NO), bonded to 3 C and N, and to Al of the surface", "atoms_like_it_with_itself": 1, "bond_lengths_ang": {"C": [1.76, 1.77, 1.94], "N": [1.87], "surface Al": [2.56]}, "height_over_the_clean_face's_outermost_heavy_atom_ang": 2.0, "binding_energy_eV": {"r²SCAN": 779.68, "RPBE": 779.69, "PBEsol": 779.69}, "shifts": [{"from": "free Co(CO)3(NO)'s Co bonded to N and 3 C", "eV": {"r²SCAN": -3.26, "RPBE": -3.28, "PBEsol": -3.19}, "initial-state_part_in_r²SCAN_eV": -0.55, "final-state_part_in_r²SCAN_eV": -2.71}], "in_r²SCAN": {"bader_charge_without_and_with_the_hole_e": [0.41, 0.32], "species'_gain_of_bader_electrons_with_the_hole": 0.89, "correction_for_the_hole's_images_already_included_eV": -0.01}}, {"line": "O 1s", "atom": "O2", "which_is": "O in Co(CO)3(NO), bonded to N, and to Al of the surface", "atoms_like_it_with_itself": 1, "bond_lengths_ang": {"N": [1.41], "surface Al": [1.81]}, "height_over_the_clean_face's_outermost_heavy_atom_ang": 1.7, "binding_energy_eV": {"r²SCAN": 530.33, "RPBE": 530.37, "PBEsol": 530.54}, "shifts": [{"from": "free Co(CO)3(NO)'s O bonded to N", "eV": {"r²SCAN": -5.1, "RPBE": -5.13, "PBEsol": -5.04}, "initial-state_part_in_r²SCAN_eV": -2.75, "final-state_part_in_r²SCAN_eV": -2.35}], "in_r²SCAN": {"bader_charge_without_and_with_the_hole_e": [-0.88, -0.57], "species'_gain_of_bader_electrons_with_the_hole": 0.71, "correction_for_the_hole's_images_already_included_eV": 0.0}}, {"line": "N 1s", "atom": "N3", "which_is": "N in Co(CO)3(NO), bonded to O and Co, and to Ni and Al of the surface", "atoms_like_it_with_itself": 1, "bond_lengths_ang": {"O": [1.41], "Co": [1.87], "surface Ni": [1.87], "surface Al": [1.9]}, "height_over_the_clean_face's_outermost_heavy_atom_ang": 1.2, "binding_energy_eV": {"r²SCAN": 398.18, "RPBE": 398.26, "PBEsol": 398.5}, "shifts": [{"from": "free Co(CO)3(NO)'s N bonded to O and Co", "eV": {"r²SCAN": -5.51, "RPBE": -5.36, "PBEsol": -5.26}, "initial-state_part_in_r²SCAN_eV": -2.51, "final-state_part_in_r²SCAN_eV": -3.0}], "in_r²SCAN": {"bader_charge_without_and_with_the_hole_e": [-0.8, -0.84], "species'_gain_of_bader_electrons_with_the_hole": 0.86, "correction_for_the_hole's_images_already_included_eV": 0.0}}, {"line": "C 1s", "atom": "C4", "which_is": "C in Co(CO)3(NO), bonded to O and Co, and to Ni of the surface", "atoms_like_it_with_itself": 1, "bond_lengths_ang": {"O": [1.17], "Co": [1.94], "surface Ni": [1.89]}, "height_over_the_clean_face's_outermost_heavy_atom_ang": 1.9, "binding_energy_eV": {"r²SCAN": 285.75, "RPBE": 285.65, "PBEsol": 285.87}, "shifts": [{"from": "free Co(CO)3(NO)'s C bonded to O and Co", "eV": {"r²SCAN": -3.3, "RPBE": -3.25, "PBEsol": -3.17}, "initial-state_part_in_r²SCAN_eV": -0.19, "final-state_part_in_r²SCAN_eV": -3.11}], "in_r²SCAN": {"bader_charge_without_and_with_the_hole_e": [0.81, 0.14], "species'_gain_of_bader_electrons_with_the_hole": 1.02, "correction_for_the_hole's_images_already_included_eV": 0.0}}, {"line": "O 1s", "atom": "O5", "which_is": "O in Co(CO)3(NO), bonded to C", "atoms_like_it_with_itself": 1, "bond_lengths_ang": {"C": [1.17]}, "height_over_the_clean_face's_outermost_heavy_atom_ang": 2.8, "binding_energy_eV": {"r²SCAN": 531.36, "RPBE": 531.35, "PBEsol": 531.45}, "shifts": [{"from": "free Co(CO)3(NO)'s O bonded to C", "eV": {"r²SCAN": -3.9, "RPBE": -3.89, "PBEsol": -3.82}, "initial-state_part_in_r²SCAN_eV": -0.91, "final-state_part_in_r²SCAN_eV": -2.99}], "in_r²SCAN": {"bader_charge_without_and_with_the_hole_e": [-1.15, -0.75], "species'_gain_of_bader_electrons_with_the_hole": 0.9, "correction_for_the_hole's_images_already_included_eV": -0.01}}, {"line": "O 1s", "atom": "O6", "which_is": "O in Co(CO)3(NO), bonded to C", "atoms_like_it_with_itself": 2, "bond_lengths_ang": {"C": [1.15]}, "height_over_the_clean_face's_outermost_heavy_atom_ang": 3.2, "binding_energy_eV": {"r²SCAN": 532.46, "RPBE": 532.39, "PBEsol": 532.48}, "shifts": [{"from": "free Co(CO)3(NO)'s O bonded to C", "eV": {"r²SCAN": -2.8, "RPBE": -2.85, "PBEsol": -2.8}, "initial-state_part_in_r²SCAN_eV": -0.14, "final-state_part_in_r²SCAN_eV": -2.66}], "in_r²SCAN": {"bader_charge_without_and_with_the_hole_e": [-1.13, -0.73], "species'_gain_of_bader_electrons_with_the_hole": 0.86, "range_of_the_like_atoms'_initial-state_shifts_from_this_one_eV": [0.0, 0.12], "correction_for_the_hole's_images_already_included_eV": -0.02}}, {"line": "C 1s", "atom": "C7", "which_is": "C in Co(CO)3(NO), bonded to O and Co", "atoms_like_it_with_itself": 2, "bond_lengths_ang": {"O": [1.14], "Co": [1.76]}, "height_over_the_clean_face's_outermost_heavy_atom_ang": 3.5, "binding_energy_eV": {"r²SCAN": 286.37, "RPBE": 286.18, "PBEsol": 286.39}, "shifts": [{"from": "free Co(CO)3(NO)'s C bonded to O and Co", "eV": {"r²SCAN": -2.67, "RPBE": -2.72, "PBEsol": -2.64}, "initial-state_part_in_r²SCAN_eV": -0.01, "final-state_part_in_r²SCAN_eV": -2.66}], "in_r²SCAN": {"bader_charge_without_and_with_the_hole_e": [1.08, 0.42], "species'_gain_of_bader_electrons_with_the_hole": 0.96, "range_of_the_like_atoms'_initial-state_shifts_from_this_one_eV": [0.0, 0.08], "correction_for_the_hole's_images_already_included_eV": -0.01}}, {"line": "Ni 2p3/2", "atom": "Ni8", "which_is": "surface Ni bonded to 6 Al and 4 Ni, and to N of the species", "atoms_like_it_with_itself": 1, "bond_lengths_ang": {"Al": [2.37, 2.39, 2.43, 2.43, 2.68, 2.69], "Ni": [2.68, 2.81, 2.98, 3.0], "species N": [1.87]}, "height_over_the_clean_face's_outermost_heavy_atom_ang": -0.2, "binding_energy_eV": {"r²SCAN": 853.06, "RPBE": 853.03, "PBEsol": 853.02}, "shifts": [{"from": "the substrate's own line", "eV": {"r²SCAN": 0.19, "RPBE": 0.16, "PBEsol": 0.15}, "initial-state_part_in_r²SCAN_eV": 0.27, "final-state_part_in_r²SCAN_eV": -0.08}], "in_r²SCAN": {"bader_charge_without_and_with_the_hole_e": [-1.26, -0.64], "correction_for_the_hole's_images_already_included_eV": 0.0}}, {"line": "Al 2p3/2", "atom": "Al9", "which_is": "surface Al bonded to 6 Ni and 4 Al, and to N of the species", "atoms_like_it_with_itself": 1, "bond_lengths_ang": {"Ni": [2.4, 2.46, 2.5, 2.52, 2.66, 2.68], "Al": [2.85, 2.86, 2.97, 2.99], "species N": [1.9]}, "height_over_the_clean_face's_outermost_heavy_atom_ang": 0.0, "binding_energy_eV": {"r²SCAN": 72.41, "RPBE": 72.48, "PBEsol": 72.46}, "shifts": [{"from": "the substrate's own line", "eV": {"r²SCAN": -0.01, "RPBE": 0.0, "PBEsol": 0.0}, "initial-state_part_in_r²SCAN_eV": 0.06, "final-state_part_in_r²SCAN_eV": -0.07}], "in_r²SCAN": {"bader_charge_without_and_with_the_hole_e": [1.82, 0.58], "correction_for_the_hole's_images_already_included_eV": 0.0}}, {"line": "Ni 2p3/2", "atom": "Ni10", "which_is": "surface Ni bonded to 6 Al and 4 Ni, and to C of the species", "atoms_like_it_with_itself": 1, "bond_lengths_ang": {"Al": [2.42, 2.47, 2.48, 2.58, 2.63, 2.66], "Ni": [2.77, 2.9, 2.95, 3.0], "species C": [1.89]}, "height_over_the_clean_face's_outermost_heavy_atom_ang": 0.1, "binding_energy_eV": {"r²SCAN": 853.2, "RPBE": 853.17, "PBEsol": 853.16}, "shifts": [{"from": "the substrate's own line", "eV": {"r²SCAN": 0.32, "RPBE": 0.3, "PBEsol": 0.29}, "initial-state_part_in_r²SCAN_eV": 0.26, "final-state_part_in_r²SCAN_eV": 0.06}], "in_r²SCAN": {"bader_charge_without_and_with_the_hole_e": [-1.11, -0.49], "correction_for_the_hole's_images_already_included_eV": 0.0}}, {"line": "Al 2p3/2", "atom": "Al11", "which_is": "surface Al bonded to 6 Ni and 4 Al, and to Co of the species", "atoms_like_it_with_itself": 1, "bond_lengths_ang": {"Ni": [2.42, 2.43, 2.45, 2.53, 2.53, 2.58], "Al": [2.88, 2.88, 2.92, 2.95], "species Co": [2.56]}, "height_over_the_clean_face's_outermost_heavy_atom_ang": 0.0, "binding_energy_eV": {"r²SCAN": 72.38, "RPBE": 72.46, "PBEsol": 72.46}, "shifts": [{"from": "the substrate's own line", "eV": {"r²SCAN": -0.04, "RPBE": -0.02, "PBEsol": 0.01}, "initial-state_part_in_r²SCAN_eV": 0.11, "final-state_part_in_r²SCAN_eV": -0.15}], "in_r²SCAN": {"bader_charge_without_and_with_the_hole_e": [1.71, 0.06], "correction_for_the_hole's_images_already_included_eV": 0.0}}], "agreement_of_the_functionals": {"shifts_whose_sign_they_agree_on": 9, "shifts_whose_sign_they_disagree_on": 0, "other_shifts_within_0.1_eV_of_zero_in_one_or_more": 2, "their_mean_span": "0.08 eV, or 3% of the shifts' mean size"}, "clean_face's_top_atoms'_binding_energies_in_r²SCAN_eV": ["Al bonded to 6 Ni and 4 Al, 0.0 Å deep: 72.25", "Ni bonded to 6 Al and 4 Ni, 0.2 Å deep: 852.50", "Al bonded to 8 Ni and 6 Al, 2.1 Å deep: 72.27", "Ni bonded to 8 Al and 6 Ni, 2.1 Å deep: 852.83"], "structure": {"about": "In Å, with z along the outward normal. The atoms with lines are numbered, and the rest of the species and the slab's nearest atoms follow.", "cell_ang": [[11.43, 0.0, 0.0], [-5.715, 8.082, 0.0], [0.0, 0.0, 21.0]], "atoms": ["Co1 0.00 0.00 0.00", "O2 1.93 -2.13 -0.25", "N3 0.78 -1.52 -0.77", "C4 -1.83 -0.63 -0.03", "O5 -2.56 -0.92 0.84", "O6 -0.61 2.54 1.26", "C7 0.58 -0.49 1.59", "Ni8 1.21 -0.34 -2.15", "Al9 -0.25 -2.58 -1.96", "Ni10 -1.78 -0.40 -1.90", "Al11 -0.20 1.64 -1.96", "O 0.95 -0.80 2.62", "C -0.39 1.60 0.65", "Al 2.73 -2.53 -1.82", "Al -0.24 -0.46 -4.03", "Al 2.66 -0.45 -4.04", "Ni -1.67 -4.50 -2.17", "Ni -1.62 3.58 -2.20", "Al -3.12 1.62 -1.99", "Al 2.68 1.58 -1.97", "Ni 1.25 3.61 -2.18", "Ni 1.21 -4.54 -2.22", "Al -3.10 -2.49 -1.99", "Al -3.06 -0.45 -4.03", "Ni -1.64 -2.44 -4.03", "Ni 1.24 -2.46 -3.99", "Ni -1.64 1.55 -4.04", "Ni 1.22 1.55 -4.06", "Ni -4.54 -0.44 -2.17", "Al -0.21 -4.49 -4.08", "Al -0.19 3.59 -4.08", "Ni 4.18 -0.44 -2.18"]}, "run_times": ["the ground state of a slab in VASP, in PBEsol and then RPBE and then r²SCAN (73 atoms): 1,305 s on 16 vCPUs (AMD EPYC).", "a core hole of a slab in VASP, in PBEsol and then RPBE and then r²SCAN, 11 runs (73 atoms): 582 to 1,376 s each on 16 vCPUs (AMD EPYC, Intel Xeon)."]}